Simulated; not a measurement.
{"material": "amorphous Ga₀.₇Nb₀.₃O₁.₈ on Si", "family": "amorphous insulators on silicon, germanium and other cubic channels", "design": {"channel": "Si", "host": "Ga", "guest": "Nb", "share": 0.3, "nitrogen": 0}, "what": "one periodic stack of amorphous Ga₀.₇Nb₀.₃O₁.₈ and Si(001), with two interfaces", "formula": "Ga31Nb13O95Si88", "method": "A stack is periodic, with two abrupt interfaces on Si(001), and has no native oxide, interlayer, hydrogen or fixed charge. The insulator has just enough extra anions to take the electrons of the faces' cut bonds. The insulator was melted and quenched between the faces by the learned potential PET-MAD, with every mass set to 25 u, under restraints that keep the channel whole, its back bonds free of anions, the anions apart and the film unpolarised. Then r²SCAN relaxed it for up to about eight steps at one k-point, with the channel's inner planes held, and lined up the two sides by the potentials at their atoms. The insulator's edges are medians over 6 cells of the glass alone, which PET-MAD quenched and r²SCAN relaxed. They are from PBE0 with 1/ε∞ of exact exchange, in one snapshot of PET-MAD's zero-point and 300 K vibrations. The channel's edges are HSE06's at r²SCAN's lattice, with the valence edge raised as spin–orbit coupling raises r²SCAN's. The code is our DFT code, but for the channel's lattice and spin–orbit shift and the glass's ε∞, which are VASP's.", "check_against_measurements": {"summary": "This method failed its check, against internal photoemission from one group on 12 channels and photoemission from seven groups on silicon. Between channels, a change in the insulator's conduction edge over the channel's valence edge was 0.68 eV off (root mean square), where 0.5 was allowed and predicting no change gives 0.70. A change of insulator was 0.69 eV off for electrons, against 0.64, and 0.87 for holes, against 0.92. Without silica, both were about twice as far off as predicting no change. Against internal photoemission, the conduction edges of insulators other than silica lay 0.5 eV too low on silicon, on average, and 0.5 eV too high on germanium. Barriers for holes were 0.7 eV too high on average, and Al₂O₃'s and HfO₂'s on silicon 0.9 to 2.3 eV too high. Nine of the alloy channels weren't compared, SiGe among them. The channel's gap, which the barrier for electrons subtracts, is unchecked, as are the density, the permittivity and the bonds.", "properties": {}}, "caveats": ["The potential feels no long-range field, and it sets where the ions near the interface end up, and so the interface's dipole. Melting eight pairs again in r²SCAN moved their mean barriers by up to 0.7 eV, and the standard errors leave that out.", "A stack has a gap if r²SCAN gives it over 0.3 eV at its one k-point. The others are averaged in, and the mean is unsound if they are the majority.", "By our own rule, a cell is partly crystallised if its cations' strongest Bragg peak is over half a perfect crystal's. Glassy ones have 0.15 to 0.4 of it, and some lie between.", "The hybrid's gaps of these glasses can miss those of real films by about 2 eV either way. Silica's is 9.9 eV against a measured 8.9 (Afanas'ev and Stesmans, 2000)."], "this_stack": {"electron_barrier_ev": null, "hole_barrier_ev": null, "r2scan_gap_at_one_k_point_ev": 0.202}, "mean_of_all_stacks": {"electron_barrier_ev": null, "hole_barrier_ev": null, "percent_with_a_gap": 30.0}, "partly_crystallised": false, "strongest_bragg_peak_of_the_cations": 0.268, "mean_atom_of_the_channel_faces": {"bonds_to_insulator_anions": 2.062, "bonds_to_insulator_cations": 0.062, "bonds_along_the_face": 0.0, "share_with_under_four_bonds": 0.0}, "largest_force_left_ev_angstrom": 0.851, "quench_ps": 14.7, "structure_from_learned_potential": {"lattice_angstrom": [[10.88, 0.0, 0.0], [0.0, 10.88, 0.0], [0.0, 0.0, 32.336]], "sites_fractional": [["Si", 0.0168, 0.0129, 0.4228], ["Si", 0.2166, 0.2263, 0.4208], ["Si", 0.9594, 0.4773, 0.428], ["Si", 0.2464, 0.7613, 0.416], ["Si", 0.517, 0.0262, 0.4181], ["Si", 0.742, 0.269, 0.427], ["Si", 0.5161, 0.5253, 0.4199], ["Si", 0.7251, 0.7311, 0.4249], ["Si", 0.112, 0.3784, 0.3828], ["Si", 0.3677, 0.129, 0.3787], ["Si", 0.1177, 0.8807, 0.3755], ["Si", 0.3699, 0.6252, 0.3782], ["Si", 0.6233, 0.3799, 0.379], ["Si", 0.8671, 0.1293, 0.3847], ["Si", 0.6241, 0.8745, 0.3807], ["Si", 0.8683, 0.6236, 0.3819], ["Si", 0.9945, 0.2484, 0.3389], ["Si", 0.2505, 0.0003, 0.3356], ["Si", 0.9946, 0.7461, 0.3375], ["Si", 0.244, 0.496, 0.3383], ["Si", 0.4983, 0.2522, 0.3373], ["Si", 0.7515, 0.0012, 0.3389], ["Si", 0.4994, 0.7501, 0.3373], ["Si", 0.7501, 0.5007, 0.3367], ["Si", 0.125, 0.125, 0.2944], ["Si", 0.375, 0.375, 0.2944], ["Si", 0.125, 0.625, 0.2944], ["Si", 0.375, 0.875, 0.2944], ["Si", 0.625, 0.125, 0.2944], ["Si", 0.875, 0.375, 0.2944], ["Si", 0.625, 0.625, 0.2944], ["Si", 0.875, 0.875, 0.2944], ["Si", 0.0, 0.0, 0.2523], ["Si", 0.25, 0.25, 0.2523], ["Si", 0.0, 0.5, 0.2523], ["Si", 0.25, 0.75, 0.2523], ["Si", 0.5, 0.0, 0.2523], ["Si", 0.75, 0.25, 0.2523], ["Si", 0.5, 0.5, 0.2523], ["Si", 0.75, 0.75, 0.2523], ["Si", 0.125, 0.375, 0.2103], ["Si", 0.375, 0.125, 0.2103], ["Si", 0.125, 0.875, 0.2103], ["Si", 0.375, 0.625, 0.2103], ["Si", 0.625, 0.375, 0.2103], ["Si", 0.875, 0.125, 0.2103], ["Si", 0.625, 0.875, 0.2103], ["Si", 0.875, 0.625, 0.2103], ["Si", 0.0, 0.25, 0.1682], ["Si", 0.25, 0.0, 0.1682], ["Si", 0.0, 0.75, 0.1682], ["Si", 0.25, 0.5, 0.1682], ["Si", 0.5, 0.25, 0.1682], ["Si", 0.75, 0.0, 0.1682], ["Si", 0.5, 0.75, 0.1682], ["Si", 0.75, 0.5, 0.1682], ["Si", 0.125, 0.125, 0.1262], ["Si", 0.375, 0.375, 0.1262], ["Si", 0.125, 0.625, 0.1262], ["Si", 0.375, 0.875, 0.1262], ["Si", 0.625, 0.125, 0.1262], ["Si", 0.875, 0.375, 0.1262], ["Si", 0.625, 0.625, 0.1262], ["Si", 0.875, 0.875, 0.1262], ["Si", 0.9979, 0.0013, 0.0823], ["Si", 0.2529, 0.2471, 0.0845], ["Si", 0.0023, 0.4981, 0.0857], ["Si", 0.2441, 0.7568, 0.086], ["Si", 0.5072, 0.9942, 0.0854], ["Si", 0.7466, 0.255, 0.0819], ["Si", 0.5044, 0.4967, 0.0832], ["Si", 0.7509, 0.7504, 0.0825], ["Si", 0.1351, 0.3817, 0.0444], ["Si", 0.3764, 0.1124, 0.0454], ["Si", 0.1225, 0.8745, 0.0399], ["Si", 0.3775, 0.634, 0.049], ["Si", 0.6199, 0.3758, 0.0347], ["Si", 0.8771, 0.1322, 0.0405], ["Si", 0.6345, 0.8828, 0.0395], ["Si", 0.8778, 0.6187, 0.0429], ["Si", 0.9984, 0.2749, 0.0022], ["Si", 0.2786, 0.9694, 0.0003], ["Si", 0.0215, 0.7197, 0.0012], ["Si", 0.2436, 0.5323, 0.0054], ["Si", 0.5006, 0.2184, 0.9994], ["Si", 0.733, 0.0366, 0.9955], ["Si", 0.4851, 0.7651, 0.0054], ["Si", 0.7859, 0.4768, 0.9964], ["O", 0.4198, 0.6926, 0.6042], ["O", 0.8562, 0.2278, 0.7795], ["Ga", 0.0755, 0.8678, 0.8423], ["O", 0.9073, 0.5028, 0.5549], ["Nb", 0.4827, 0.1589, 0.7074], ["Ga", 0.5731, 0.9587, 0.6303], ["O", 0.2654, 0.2748, 0.4644], ["O", 0.9524, 0.7502, 0.9585], ["O", 0.9691, 0.726, 0.5228], ["O", 0.8574, 0.922, 0.5608], ["Ga", 0.9806, 0.582, 0.5994], ["Ga", 0.4974, 0.6172, 0.6506], ["Ga", 0.8371, 0.6155, 0.5118], ["O", 0.1351, 0.6036, 0.5782], ["O", 0.1078, 0.0968, 0.7358], ["Ga", 0.5788, 0.7746, 0.9177], ["O", 0.9909, 0.9129, 0.8866], ["Nb", 0.5795, 0.0336, 0.8748], ["Nb", 0.602, 0.4216, 0.5178], ["Ga", 0.4713, 0.9611, 0.7914], ["O", 0.9088, 0.4766, 0.8078], ["Nb", 0.6256, 0.5655, 0.8136], ["O", 0.2394, 0.0308, 0.9571], ["Ga", 0.8332, 0.151, 0.64], ["Ga", 0.6937, 0.2912, 0.7551], ["Ga", 0.2228, 0.3634, 0.7358], ["O", 0.0778, 0.2387, 0.962], ["Nb", 0.4169, 0.1505, 0.5632], ["O", 0.8585, 0.9984, 0.7355], ["O", 0.3731, 0.4904, 0.64], ["O", 0.7189, 0.6884, 0.5498], ["O", 0.2671, 0.3022, 0.7887], ["O", 0.4464, 0.6954, 0.8919], ["Ga", 0.4386, 0.262, 0.8016], ["O", 0.1617, 0.6825, 0.4486], ["O", 0.4903, 0.0106, 0.4694], ["O", 0.5135, 0.2389, 0.6587], ["O", 0.8612, 0.2027, 0.5864], ["Ga", 0.6291, 0.1118, 0.487], ["O", 0.9647, 0.618, 0.876], ["O", 0.2159, 0.766, 0.8589], ["O", 0.3778, 0.8609, 0.9895], ["O", 0.6249, 0.8138, 0.6083], ["Ga", 0.7816, 0.6662, 0.6701], ["O", 0.3213, 0.2516, 0.5976], ["O", 0.1518, 0.5087, 0.8208], ["Nb", 0.8948, 0.3265, 0.8297], ["Nb", 0.7001, 0.9513, 0.7226], ["Ga", 0.762, 0.0693, 0.5602], ["O", 0.8077, 0.9992, 0.9551], ["O", 0.3132, 0.2716, 0.6977], ["O", 0.9863, 0.5408, 0.4737], ["O", 0.5097, 0.2864, 0.7503], ["O", 0.1789, 0.8311, 0.7266], ["Nb", 0.1247, 0.6437, 0.5039], ["Ga", 0.4359, 0.2958, 0.904], ["O", 0.5085, 0.5478, 0.5401], ["Ga", 0.9464, 0.1408, 0.7358], ["O", 0.6325, 0.1224, 0.4259], ["Nb", 0.2216, 0.3736, 0.8447], ["O", 0.7487, 0.7781, 0.9057], ["O", 0.4955, 0.1118, 0.8189], ["O", 0.4716, 0.6357, 0.8095], ["O", 0.7238, 0.5067, 0.4923], ["Ga", 0.3676, 0.3251, 0.6455], ["O", 0.3327, 0.8516, 0.4451], ["O", 0.5616, 0.1921, 0.8947], ["O", 0.9093, 0.5888, 0.6986], ["O", 0.267, 0.2572, 0.8948], ["O", 0.6178, 0.9104, 0.769], ["Nb", 0.9198, 0.4209, 0.6932], ["O", 0.7341, 0.8121, 0.6924], ["O", 0.0143, 0.7582, 0.8047], ["O", 0.7708, 0.3883, 0.7168], ["O", 0.485, 0.8226, 0.5271], ["O", 0.2542, 0.51, 0.8883], ["O", 0.9244, 0.4315, 0.6312], ["O", 0.4724, 0.458, 0.4631], ["O", 0.3409, 0.8546, 0.7874], ["O", 0.3274, 0.4939, 0.9668], ["Ga", 0.8388, 0.9328, 0.9048], ["O", 0.143, 0.9901, 0.8097], ["O", 0.0546, 0.3665, 0.7242], ["Ga", 0.2284, 0.1916, 0.9457], ["O", 0.7959, 0.3385, 0.8769], ["O", 0.8604, 0.3679, 0.4353], ["O", 0.5426, 0.6905, 0.966], ["O", 0.1891, 0.6562, 0.6585], ["O", 0.1323, 0.6229, 0.9894], ["O", 0.4001, 0.2432, 0.9613], ["O", 0.5437, 0.9914, 0.6862], ["Ga", 0.8661, 0.6639, 0.9209], ["O", 0.231, 0.7849, 0.5185], ["Nb", 0.2606, 0.6813, 0.7088], ["O", 0.726, 0.0387, 0.6225], ["O", 0.3705, 0.0599, 0.7457], ["Nb", 0.2107, 0.9742, 0.7583], ["O", 0.6769, 0.3693, 0.5669], ["O", 0.3188, 0.0493, 0.5296], ["O", 0.4485, 0.036, 0.6048], ["Nb", 0.3569, 0.8952, 0.5019], ["O", 0.2307, 0.5101, 0.5097], ["O", 0.4125, 0.3636, 0.846], ["Ga", 0.2725, 0.608, 0.6098], ["O", 0.5557, 0.9418, 0.9223], ["O", 0.9905, 0.9376, 0.4646], ["O", 0.4469, 0.3004, 0.5255], ["O", 0.4226, 0.7026, 0.6941], ["O", 0.6742, 0.5688, 0.8678], ["O", 0.7721, 0.5303, 0.9465], ["O", 0.8831, 0.7035, 0.6234], ["Ga", 0.3974, 0.5595, 0.9211], ["Ga", 0.6872, 0.4404, 0.9045], ["Ga", 0.5475, 0.7016, 0.562], ["Ga", 0.9046, 0.6469, 0.8175], ["O", 0.6609, 0.1427, 0.725], ["O", 0.4992, 0.8914, 0.8455], ["O", 0.7442, 0.0201, 0.866], ["O", 0.7849, 0.7641, 0.4706], ["O", 0.776, 0.0392, 0.502], ["O", 0.6587, 0.3973, 0.7994], ["O", 0.7494, 0.6673, 0.7946], ["O", 0.6081, 0.6384, 0.4329], ["O", 0.1228, 0.1152, 0.4333], ["O", 0.8883, 0.3699, 0.9881], ["Ga", 0.3383, 0.3938, 0.4924], ["O", 0.6529, 0.5715, 0.6551], ["O", 0.2518, 0.5313, 0.7354], ["O", 0.6185, 0.1326, 0.9854], ["O", 0.679, 0.2751, 0.4765], ["O", 0.5243, 0.4357, 0.9198], ["O", 0.055, 0.2936, 0.8471], ["Ga", 0.137, 0.6197, 0.8655], ["Ga", 0.7849, 0.7938, 0.5875], ["Ga", 0.8734, 0.8889, 0.5008], ["O", 0.911, 0.2109, 0.6829], ["Ga", 0.3827, 0.7616, 0.8389], ["Ga", 0.8372, 0.373, 0.5813], ["O", 0.5954, 0.1173, 0.5461]]}, "structure_after_r2scan": {"lattice_angstrom": [[10.88, 0.0, 0.0], [0.0, 10.88, 0.0], [0.0, 0.0, 32.336]], "sites_fractional": [["Si", 0.0225, 0.0167, 0.4196], ["Si", 0.2227, 0.2265, 0.4185], ["Si", 0.9653, 0.4832, 0.4255], ["Si", 0.2558, 0.7663, 0.4127], ["Si", 0.519, 0.0303, 0.4151], ["Si", 0.7498, 0.2781, 0.4244], ["Si", 0.5239, 0.5306, 0.4181], ["Si", 0.7311, 0.7346, 0.4225], ["Si", 0.1176, 0.3818, 0.3829], ["Si", 0.3692, 0.1298, 0.3764], ["Si", 0.1216, 0.8826, 0.3739], ["Si", 0.3752, 0.6263, 0.377], ["Si", 0.6262, 0.3843, 0.3776], ["Si", 0.8698, 0.1323, 0.3843], ["Si", 0.6276, 0.878, 0.3798], ["Si", 0.872, 0.6266, 0.3806], ["Si", 0.9977, 0.251, 0.3388], ["Si", 0.2523, 0.0018, 0.334], ["Si", 0.9974, 0.748, 0.3365], ["Si", 0.2466, 0.4978, 0.3376], ["Si", 0.5009, 0.2543, 0.3365], ["Si", 0.7543, 0.0044, 0.3382], ["Si", 0.5032, 0.7522, 0.3365], ["Si", 0.7526, 0.5036, 0.3356], ["Si", 0.125, 0.125, 0.2944], ["Si", 0.375, 0.375, 0.2944], ["Si", 0.125, 0.625, 0.2944], ["Si", 0.375, 0.875, 0.2944], ["Si", 0.625, 0.125, 0.2944], ["Si", 0.875, 0.375, 0.2944], ["Si", 0.625, 0.625, 0.2944], ["Si", 0.875, 0.875, 0.2944], ["Si", 0.0, 0.0, 0.2523], ["Si", 0.25, 0.25, 0.2523], ["Si", 0.0, 0.5, 0.2523], ["Si", 0.25, 0.75, 0.2523], ["Si", 0.5, 0.0, 0.2523], ["Si", 0.75, 0.25, 0.2523], ["Si", 0.5, 0.5, 0.2523], ["Si", 0.75, 0.75, 0.2523], ["Si", 0.125, 0.375, 0.2103], ["Si", 0.375, 0.125, 0.2103], ["Si", 0.125, 0.875, 0.2103], ["Si", 0.375, 0.625, 0.2103], ["Si", 0.625, 0.375, 0.2103], ["Si", 0.875, 0.125, 0.2103], ["Si", 0.625, 0.875, 0.2103], ["Si", 0.875, 0.625, 0.2103], ["Si", 0.0, 0.25, 0.1682], ["Si", 0.25, 0.0, 0.1682], ["Si", 0.0, 0.75, 0.1682], ["Si", 0.25, 0.5, 0.1682], ["Si", 0.5, 0.25, 0.1682], ["Si", 0.75, 0.0, 0.1682], ["Si", 0.5, 0.75, 0.1682], ["Si", 0.75, 0.5, 0.1682], ["Si", 0.125, 0.125, 0.1262], ["Si", 0.375, 0.375, 0.1262], ["Si", 0.125, 0.625, 0.1262], ["Si", 0.375, 0.875, 0.1262], ["Si", 0.625, 0.125, 0.1262], ["Si", 0.875, 0.375, 0.1262], ["Si", 0.625, 0.625, 0.1262], ["Si", 0.875, 0.875, 0.1262], ["Si", 0.9987, 0.0002, 0.0823], ["Si", 0.2534, 0.2463, 0.0844], ["Si", 0.003, 0.4972, 0.0856], ["Si", 0.2448, 0.7557, 0.0859], ["Si", 0.5074, 0.9931, 0.085], ["Si", 0.7483, 0.2532, 0.0817], ["Si", 0.5048, 0.496, 0.0833], ["Si", 0.7513, 0.7496, 0.0824], ["Si", 0.1346, 0.3793, 0.044], ["Si", 0.375, 0.1103, 0.045], ["Si", 0.1223, 0.8728, 0.0395], ["Si", 0.3763, 0.6309, 0.0487], ["Si", 0.6197, 0.3738, 0.0346], ["Si", 0.8778, 0.1297, 0.0398], ["Si", 0.6337, 0.8791, 0.0385], ["Si", 0.8784, 0.618, 0.0426], ["Si", 0.9986, 0.2729, 0.002], ["Si", 0.2785, 0.9664, 1.0], ["Si", 0.0232, 0.717, 0.001], ["Si", 0.2423, 0.5296, 0.0054], ["Si", 0.5032, 0.2139, 0.9998], ["Si", 0.7332, 0.0328, 0.9957], ["Si", 0.4823, 0.7618, 0.0052], ["Si", 0.7874, 0.4727, 0.9976], ["O", 0.4428, 0.6965, 0.6043], ["O", 0.8606, 0.2223, 0.7805], ["Ga", 0.0808, 0.8614, 0.8423], ["O", 0.9253, 0.5099, 0.5563], ["Nb", 0.49, 0.154, 0.7073], ["Ga", 0.5986, 0.9804, 0.6263], ["O", 0.2824, 0.2662, 0.4618], ["O", 0.9539, 0.7492, 0.9579], ["O", 0.9914, 0.7168, 0.5283], ["O", 0.8639, 0.9343, 0.5521], ["Ga", 0.0054, 0.6384, 0.5818], ["Ga", 0.5151, 0.6144, 0.6501], ["Ga", 0.8509, 0.6239, 0.5081], ["O", 0.168, 0.6119, 0.5723], ["O", 0.1088, 0.0796, 0.7347], ["Ga", 0.5804, 0.7685, 0.9176], ["O", 0.9918, 0.9132, 0.8846], ["Nb", 0.5813, 0.0253, 0.873], ["Nb", 0.6142, 0.4276, 0.5154], ["Ga", 0.4794, 0.9452, 0.7895], ["O", 0.9132, 0.4703, 0.8089], ["Nb", 0.6315, 0.5572, 0.8142], ["O", 0.2385, 0.0275, 0.9565], ["Ga", 0.8571, 0.1833, 0.633], ["Ga", 0.6973, 0.2824, 0.7576], ["Ga", 0.2206, 0.3512, 0.7344], ["O", 0.0782, 0.2378, 0.9613], ["Nb", 0.4264, 0.1552, 0.5607], ["O", 0.8603, 0.9888, 0.7433], ["O", 0.3917, 0.4889, 0.6372], ["O", 0.7366, 0.6954, 0.5478], ["O", 0.2657, 0.2917, 0.7872], ["O", 0.4488, 0.6884, 0.8912], ["Ga", 0.435, 0.2485, 0.8001], ["O", 0.1708, 0.6858, 0.4451], ["O", 0.4941, 0.0141, 0.4669], ["O", 0.5224, 0.2413, 0.6602], ["O", 0.8862, 0.208, 0.5761], ["Ga", 0.6268, 0.1247, 0.4829], ["O", 0.9681, 0.6136, 0.8769], ["O", 0.2203, 0.7581, 0.8581], ["O", 0.3767, 0.8574, 0.9881], ["O", 0.642, 0.8347, 0.6029], ["Ga", 0.8065, 0.6731, 0.6638], ["O", 0.3321, 0.2557, 0.5958], ["O", 0.1562, 0.5025, 0.8209], ["Nb", 0.8967, 0.3203, 0.8307], ["Nb", 0.7103, 0.9449, 0.722], ["Ga", 0.7742, 0.0872, 0.5547], ["O", 0.8064, 0.9945, 0.9547], ["O", 0.3163, 0.2665, 0.6957], ["O", 0.9913, 0.552, 0.4716], ["O", 0.5117, 0.2816, 0.7502], ["O", 0.1871, 0.819, 0.7249], ["Nb", 0.1436, 0.6429, 0.4999], ["Ga", 0.4368, 0.2892, 0.904], ["O", 0.5251, 0.5541, 0.5399], ["Ga", 0.9492, 0.1298, 0.7375], ["O", 0.6294, 0.1318, 0.423], ["Nb", 0.2251, 0.3665, 0.8451], ["O", 0.7504, 0.7724, 0.9058], ["O", 0.4971, 0.098, 0.8158], ["O", 0.477, 0.6253, 0.8091], ["O", 0.7379, 0.5123, 0.4911], ["Ga", 0.3773, 0.3239, 0.6449], ["O", 0.3433, 0.8547, 0.4421], ["O", 0.559, 0.1841, 0.8914], ["O", 0.9209, 0.5736, 0.6894], ["O", 0.2674, 0.253, 0.8951], ["O", 0.6153, 0.8852, 0.763], ["Nb", 0.9138, 0.4043, 0.6931], ["O", 0.7593, 0.8184, 0.6871], ["O", 0.0178, 0.7512, 0.8052], ["O", 0.7664, 0.3865, 0.7195], ["O", 0.4971, 0.8227, 0.5244], ["O", 0.2595, 0.5027, 0.8881], ["O", 0.8965, 0.3747, 0.634], ["O", 0.4842, 0.4632, 0.4619], ["O", 0.3456, 0.8436, 0.7861], ["O", 0.3251, 0.4869, 0.9666], ["Ga", 0.8415, 0.927, 0.9053], ["O", 0.1527, 0.9792, 0.8087], ["O", 0.0526, 0.3513, 0.7232], ["Ga", 0.2298, 0.1893, 0.947], ["O", 0.7994, 0.3336, 0.878], ["O", 0.869, 0.3725, 0.4349], ["O", 0.5355, 0.6834, 0.965], ["O", 0.2087, 0.658, 0.6547], ["O", 0.1332, 0.6206, 0.9877], ["O", 0.4039, 0.2378, 0.9607], ["O", 0.5657, 0.9966, 0.6826], ["Ga", 0.8673, 0.658, 0.922], ["O", 0.2439, 0.7867, 0.5142], ["Nb", 0.2707, 0.6712, 0.7067], ["O", 0.7437, 0.0675, 0.6163], ["O", 0.3752, 0.0491, 0.7415], ["Nb", 0.2169, 0.962, 0.757], ["O", 0.6912, 0.3684, 0.5631], ["O", 0.329, 0.0469, 0.5293], ["O", 0.4642, 0.0489, 0.6037], ["Nb", 0.3704, 0.8976, 0.4991], ["O", 0.2425, 0.5072, 0.503], ["O", 0.4121, 0.351, 0.8442], ["Ga", 0.2965, 0.6097, 0.6073], ["O", 0.5542, 0.935, 0.9204], ["O", 0.9967, 0.9381, 0.4614], ["O", 0.4582, 0.3041, 0.5236], ["O", 0.4362, 0.6855, 0.6955], ["O", 0.6792, 0.5625, 0.8683], ["O", 0.7703, 0.5272, 0.9473], ["O", 0.9052, 0.7253, 0.6176], ["Ga", 0.4028, 0.5565, 0.9235], ["Ga", 0.6898, 0.4343, 0.9054], ["Ga", 0.5652, 0.7085, 0.5608], ["Ga", 0.9083, 0.6401, 0.8189], ["O", 0.6617, 0.132, 0.7307], ["O", 0.5076, 0.879, 0.8432], ["O", 0.7463, 0.0133, 0.8655], ["O", 0.7968, 0.7687, 0.4686], ["O", 0.7796, 0.0599, 0.4953], ["O", 0.6658, 0.388, 0.8017], ["O", 0.7542, 0.6591, 0.7948], ["O", 0.615, 0.643, 0.4326], ["O", 0.1259, 0.1191, 0.432], ["O", 0.8887, 0.367, 0.9865], ["Ga", 0.3518, 0.3893, 0.488], ["O", 0.6742, 0.583, 0.6489], ["O", 0.2493, 0.5195, 0.7309], ["O", 0.6193, 0.1286, 0.9839], ["O", 0.6837, 0.2857, 0.4735], ["O", 0.5252, 0.4299, 0.9179], ["O", 0.058, 0.2879, 0.8463], ["Ga", 0.1411, 0.6119, 0.8661], ["Ga", 0.7983, 0.8114, 0.5828], ["Ga", 0.8649, 0.9129, 0.4931], ["O", 0.9029, 0.193, 0.686], ["Ga", 0.3876, 0.7509, 0.8387], ["Ga", 0.8513, 0.3791, 0.5775], ["O", 0.6021, 0.122, 0.5422]]}, "definitions": "The barrier for holes is the channel's valence edge less the insulator's, and that for electrons is the insulator's conduction edge less the channel's. By our own rule, the glass's valence edge passes over one filled level for every 20 anions, which in oxides usually puts it 0.2 to 0.7 eV under the highest, and with nitrogen can put it further. Its conduction edge passes over up to as many empty levels that are spread over fewer than ten atoms.", "notes_on_the_results": {"why_null": "Most of this design's stacks have no gap, so charge can cross their interfaces and pin the line-up. The mean barriers are left null, as are those of each stack with no gap."}, "run_times": ["r²SCAN and HSE06 on the channel's crystal in our DFT code (8 atoms): 26 s on 16 vCPUs (Intel Xeon).", "melt, quench and vibrations of the glass with PET-MAD, 6 runs (112 atoms): 2,828 to 3,188 s each on 4 vCPUs (AMD EPYC).", "r²SCAN relaxation of the glass in our DFT code, 6 runs (112 atoms): 239 to 652 s each on 16 vCPUs (AMD EPYC).", "levels of the glass in our DFT code, once with HSE06 and twice with dielectric-dependent PBE0, 6 runs (112 atoms): 345 to 724 s each on 16 vCPUs (AMD EPYC, Intel Xeon).", "melt and quench of the insulator on the channel with PET-MAD, 10 runs (227 atoms): 725 to 1,385 s each on 16 vCPUs (AMD EPYC, Intel Xeon).", "r²SCAN relaxation of the stack in our DFT code, 10 runs (227 atoms): 119 to 285 s each on 16 vCPUs (AMD EPYC, Intel Xeon)."]}